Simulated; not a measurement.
{"formula": "Mg2Sc3CrS8", "space_group": "R-3m", "property": "magnetocrystalline anisotropy and orbital moments", "method": {"name": "r²SCAN with spin–orbit coupling, in the projected form, by second variation", "program": "dft", "known_error": "On insulators with first-row d³ or high-spin d⁵ ions in our tests, it missed the measured anisotropy by up to 0.35 meV per magnetic atom. On eight of those in the DFT code, second variation missed by up to 0.13 meV, which was half of that crystal's measured value, and gave the wrong sign for one with a tiny anisotropy. r²SCAN has no unique form for spins that can tilt. On 60 random magnets with small cells, in the DFT code but with older PAW data and coarser k-meshes, the spin–orbit part in its multicollinear form, which we trust less, differed from the projected form's by a median of 21%, and had the other sign for 6. In the projected form, second variation came within 10% of self-consistent runs for 56 of the 58 of those that had both."}, "notes": ["These values belong to the calculated collinear order, which may well not be the real one, and another order would have others.", "In the calculated order, spins are opposed in all of the Cr–Cr pairs at 7.44 Å and in none at 7.47 Å. The real crystal's pattern can be another.", "The anisotropy is for 0 K, and includes the dipolar energy. We haven't tested the orbital moments against measurements.", "The remaining notes are on the crystal's structure and ground state.", "r²SCAN can choose the wrong magnetic order, or give one to a crystal that really has none."], "caution": "Some of these results are doubtful; see the notes after them.", "values": {"anisotropy_constant_MJ_per_m3": -0.0041, "anisotropy_energy_meV_per_magnetic_atom": -0.0075, "easy_plane_at_right_angles_to": "c", "direction_is_clear_of_the_known_error": false, "orbital_moments_μB": {"spins along c": {"Cr": -0.018}, "spins along a": {"Cr": -0.018}}}, "structure": {"cell": {"a": 7.471, "c": 18.196}, "sites": [["Mg", "6c", 0, 0, 0.3743], ["Sc", "9d", 0.5, 0, 0.5], ["Cr", "3a", 0, 0, 0], ["S", "6c", 0, 0, 0.242], ["S", "18h", 0.1523, 0.8477, 0.0817]], "relaxed_in": "r²SCAN", "starting_structure": "a calculated one from the Materials Project"}, "ground_state": {"method": "r²SCAN", "program": "dft", "energy_above_hull_meV_per_atom": 21, "magnetic_order": "antiferromagnetic"}, "notes_on_the_results": {"notes": ["Spin–orbit coupling is added to the collinear state by second variation. In r²SCAN the spin moments within atomic spheres are Cr ±2.79 μB. Without spin–orbit coupling, and on a rough k-mesh, the gap is about 2.0 eV.", "The spins come out lying in the plane at right angles to c. Along c they cost 0.0075 meV per magnetic atom more, so K = −0.0041 MJ/m³. K is less than semilocal functionals usually miss by in an insulator, so which direction is easier isn't settled.", "In meV per magnetic atom, the energy along a less that along c is made of +0.0012 from spin–orbit coupling in second variation and −0.0087 from the dipolar fields between the atoms (without a sample's shape). Half the change in each element's spin–orbit energy is Mg +0.0002, Sc +0.0005, Cr +0.0008, S −0.0002. That splits what two elements cause together equally between them, and would add up to the first part if second order were exact.", "Orbital moments are means over a site's atoms, projected on orthogonalised (Löwdin) atomic orbitals, in second variation, and positive where parallel to the atom's spin.", "The dipolar part is summed over the spin density of the run without spin–orbit coupling. It leaves out each atom's field on itself, taking an atom to be all the points that lie nearest to it. With touching spheres as the atoms, it would be −0.0092 meV per magnetic atom, in place of −0.0087.", "In its projected form, r²SCAN sees the spin density only along the direction that is being tested, so a tilt of the spins away from that direction has no exchange field.", "The finest k-mesh has 200 points, with a smearing of 0.05 eV. The directions are compared by their free energies at that smearing. The PAW data and the cutoff, of 528 eV, are the defaults of the DFT code.", "The remaining notes are on the crystal's structure and ground state.", "Without a U, the gap in r²SCAN of a compound with moments on an open d shell can be several times too narrow."]}, "run_times": {"this_property": ["r²SCAN single point (28 atoms, 25 k-points, spin-polarised): 9 s on 8 vCPUs (Intel Xeon).", "NumPy and SciPy, dipolar sum over the spin density: 18 s on 8 vCPUs (Intel Xeon).", "r²SCAN single point with force-theorem magnetic anisotropy, continued from the converged state, 2 runs (28 atoms, 25 k-points, spin-polarised): 29 s and 72 s (200-point k-mesh for the non-self-consistent bands) on 8 vCPUs (Intel Xeon).", "Together these used 17 vCPU-minutes."]}}